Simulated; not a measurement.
{"formula": "In2Nb3Se4S2", "space_group": "P-6m2", "property": "one free layer's structure and bands, and the energy to peel it off the crystal", "method": {"name": "r²SCAN+rVV10", "program": "dft", "known_error": "In our tests its exfoliation energies lay within the wide scatter of measurements for three crystals and 35% under the one measurement for a fourth, and of gapless layers only graphene has been compared, whose work function it put 0.3 eV too low."}, "notes": ["The layer's values leave out spin–orbit coupling.", "The shortest contact between the crystal's layers is Se–Se.", "The layer was relaxed with about 14 Å of vacuum between its images, keeping its symmetry, and wasn't tested for distortions or unstable vibrations. Its cell is converged to about 0.3% by its stress, with any steps made between relaxations in fixed cells.", "The space group and the ground state are the bulk crystal's, as are the sizes of the errors in the later notes, though their warnings about the method hold for the layer too."], "caution": "Some of these results are doubtful; see the notes after them.", "values": {"exfoliation_energy_meV_per_Å2": 16.8, "exfoliation_energy_meV_per_atom": 16, "exfoliation_energy_from_a_better_stacking_meV_per_Å2": 26.3, "layer_band_gap_eV": 0.0, "layer_states_at_fermi_level_per_eV_per_atom": 0.31, "layer_work_function_eV": 5.74, "layer_magnetic_order": "none", "layer_thickness_between_outermost_nuclei_Å": 19.73, "layer_strain_when_freed_percent": 0.0, "layer_spacing_in_the_crystal_Å": 23.38, "shortest_contact_between_layers_Å": 3.64}, "structure": {"free_layer": {"layer_group_in_its_standard_setting": "p-6m2", "cell": {"a": 3.437, "b": 3.437, "gamma": 120.0}, "columns": ["element", "x", "y", "height_Å"], "atoms": [["In", 0.0, 0.0, -4.319], ["In", 0.0, 0.0, 4.319], ["Nb", 0.0, 0.0, -8.192], ["Nb", 0.0, 0.0, 0.0], ["Nb", 0.0, 0.0, 8.192], ["Se", 0.6667, 0.3333, -9.867], ["Se", 0.6667, 0.3333, -1.673], ["Se", 0.6667, 0.3333, 1.673], ["Se", 0.6667, 0.3333, 9.867], ["S", 0.6667, 0.3333, -6.669], ["S", 0.6667, 0.3333, 6.669]], "relaxed_in": "r²SCAN+rVV10"}, "bulk_crystal": {"cell": {"a": 3.437, "c": 23.38}, "sites": [["In", "2g", 0, 0, 0.1849], ["Nb", "1a", 0, 0, 0], ["Nb", "2g", 0, 0, 0.3506], ["Se", "2h", "1/3", "2/3", 0.0716], ["Se", "2h", "1/3", "2/3", 0.4221], ["S", "2h", "1/3", "2/3", 0.2852]], "relaxed_in": "r²SCAN+rVV10", "starting_structure": "a calculated one, made by putting other elements into a structure from the Materials Project or the Crystallography Open Database and relaxing it with the learned potential PET-OMat"}}, "ground_state": {"method": "r²SCAN+rVV10", "program": "dft", "energy_above_hull_meV_per_atom": 55, "magnetic_order": "none"}, "notes_on_the_results": {"notes": ["By an estimate from runs of rigid layers, the crystal would gain 9.5 meV/Å² by sliding its layers to another stacking.", "The remaining notes are on the crystal's structure and ground state.", "The crystal's relaxation moved far from the starting structure."]}, "run_times": {"this_property": ["r²SCAN+rVV10 single point, 20 runs (11 atoms): from 11 s to 2.1 min (both of those: 768 k-points) on 16 vCPUs, summing to 17 min.", "r²SCAN+rVV10 single point, 2 runs (11 atoms, 256 k-points, cell with vacuum): 16 to 24 s each on 4 vCPUs (Intel Xeon).", "r²SCAN+rVV10 relaxation in a fixed cell, 2 runs (11 atoms, 256 k-points, cell with vacuum, 5 steps): 20 to 21 s each on 16 vCPUs (Intel Xeon).", "r²SCAN+rVV10 single point with band energies (11 atoms, 256 k-points, bands at 90 k-points, cell with vacuum): 12 s on 16 vCPUs (AMD EPYC).", "Together these used 4.8 vCPU-hours."]}}